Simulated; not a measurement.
{"formula": "BaN2", "space_group": "C2/c", "property": "magnetic moments under pressure", "method": {"name": "r²SCAN, from cells of slightly less and more volume with the shape and atoms relaxed, at 0 K", "program": "our DFT code", "known_error": "In our tests of r²SCAN on three strongly magnetic metals, the net moment's fall with pressure was within 12% of the measured one in two of them, but three times too small in YFe₂, and in 29 crystals whose d ln m/d ln V was 1 or more, another meta-GGA found no magnetic order in half, and typically differed by a factor of two in the rest."}, "notes": ["The remaining notes are on the crystal's structure and ground state.", "r²SCAN makes azides too stable beside N₂. So an azide can seem stable though the real one would release energy by giving off N₂."], "caution": "The crystal's structure or ground state is in some doubt; see the notes after the results.", "structure": {"cell": {"a": 7.162, "b": 4.405, "c": 7.321, "beta": 105.28}, "sites": [["Ba", "4e", 0, 0.1987, 0.25], ["N", "8f", 0.2034, 0.3553, 0.9547]], "relaxed_in": "r²SCAN", "starting_structure": "a measured one from the Crystallography Open Database"}, "values": {"log_moment_slope_with_log_volume": 0.48, "hydrostatic_bulk_modulus_GPa": 56.0}, "ground_state": {"method": "r²SCAN", "program": "our DFT code", "energy_above_hull_meV_per_atom": 0, "magnetic_order": "antiferromagnetic"}, "notes_on_the_results": {"notes": ["With 2% less and more volume (steps of 0.02 in ln V), and the shape and atoms relaxed, in the same magnetic order, the pressure changes by +1.18 and −1.06 GPa, which is a bulk modulus of 56.0 GPa. Each 1% of volume changes a by 0.35%, b by 0.32% and c by 0.34%, and the angles too.", "The integral of the spin density's size, which is 0.34 μB per atom, changes by −1.02% when squeezed and by +0.91% when stretched, so d ln m/d ln V is 0.48.", "The remaining notes are on the crystal's structure and ground state.", "An estimate puts this formula's other structure higher. It rests on a stored DFT result in VASP's r²SCAN, shifted by a fit to the scale of our DFT code's r²SCAN. Only the shift depends on a structure that a learned potential relaxed.", "Only some starts reach its moments, and DFT often gives such a metal moments that the real one lacks, so this one's may not be real.", "In its magnetic order, a distortion strains the crystal by up to 0.3%, which is averaged out in the structure that is given."]}, "run_times": {"this_property": ["Our DFT code, r²SCAN relaxation in a fixed cell, 9 runs (12 atoms, 432 k-points, spin-polarised): from 52 s (3 steps) to 4.2 min (5 steps) on 16 vCPUs (AMD EPYC), summing to 25 min."]}}